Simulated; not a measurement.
{"formula": "K2SrIn7", "space_group": "Cmcm", "property": "relaxed structure and formation energy", "method": {"name": "r²SCAN", "program": "dft", "known_error": "On alloys and other crystals with few anions or none in our tests, it missed measured formation enthalpies by 0.05 eV per atom and volumes by 1.5% on average. Its competing phases and elements may have used any of our builds. Put on one zero, their energies agreed within 0.13 meV per atom in nine of ten, but about one magnetic run in fifty ended in another state."}, "notes": ["A learned potential took the relaxation's first steps, and DFT finished it. No distortion of lower symmetry was looked for, except any that an order of spins or orbitals brings, so the crystal may be unstable against one.", "The hull is built from a list of measured and predicted phases of these elements, in the same method. Most of those were relaxed by a learned potential and then loosely by DFT, which in a few left the potential's cell as it was.", "The states at the Fermi level are averaged over about 0.1 eV.", "A label such as In1 counts that element's sites, in the structure's order.", "The formation energy is relative to bcc K, fcc Sr (ferromagnetic in r²SCAN, unlike the real metal; the moments lower that metal by about 8 meV per Sr atom) and tetragonal In.", "Our list of phases has no other structure of this formula, so none was compared."], "structure": {"cell": {"a": 5.059, "b": 12.024, "c": 19.86}, "sites": [["K", "8f", 0, 0.1605, 0.0522], ["Sr", "4c", 0, 0.3414, 0.25], ["In", "4c", 0, 0.044, 0.25], ["In", "8f", 0, 0.1221, 0.6299], ["In", "8f", 0, 0.3593, 0.6751], ["In", "8f", 0, 0.4588, 0.0721]], "relaxed_in": "r²SCAN", "before_relaxation": {"source": "a calculated one from the Materials Project", "space_group": "Cmcm", "cell": {"a": 5.13, "b": 12.212, "c": 20.113}, "sites": [["K", "8f", 0, 0.1613, 0.0516], ["Sr", "4c", 0, 0.3416, 0.25], ["In", "4c", 0, 0.0448, 0.25], ["In", "8f", 0, 0.1221, 0.6302], ["In", "8f", 0, 0.3608, 0.6744], ["In", "8f", 0, 0.4569, 0.071]]}}, "values": {"formation_energy_eV_per_atom": -0.382, "energy_above_hull_meV_per_atom": 0, "cohesive_energy_eV_per_atom": 2.41, "band_gap_eV": 0.0, "states_at_fermi_level_per_eV_per_atom": 0.24, "unenhanced_sommerfeld_coefficient_mJ_per_K2_per_mol_of_atoms": 0.57, "density_g_per_cm3": 5.33, "volume_Å3_per_atom": 30.2, "magnetic_order": "none", "dimensions_of_bonding": 3, "is_polar": false, "nearest_neighbours_Å": {"In–In": 2.94, "Sr–In": 3.5, "K–In": 3.52}, "neighbours": {"K": "11 In at 3.52 to 3.95 Å and 2 K at 3.92 Å", "Sr": "15 In at 3.50 to 3.89 Å", "In1": "6 In (2 at 3.11 and 4 at 3.16 Å) and 3 Sr (2 at 3.51 and 1 at 3.58 Å)", "In2": "4 In (2 at 2.94, 1 at 2.99 and 1 at 3.11 Å), 2 Sr at 3.50 Å and 4 K (1 at 3.64, 1 at 3.73 and 2 at 3.95 Å)", "In3": "5 In at 2.97 to 3.16 Å, 2 K at 3.52 Å and 3 Sr (2 at 3.80 and 1 at 3.89 Å)", "In4": "4 In (2 at 2.94, 1 at 3.00 and 1 at 3.03 Å), 5 K (2 at 3.53, 1 at 3.61 and 2 at 3.81 Å) and 1 Sr at 3.80 Å"}, "lowest_mixture_of_other_formulas": [{"formula": "K3In7", "space_group": "Cmcm", "share_of_atoms": 0.6, "formation_energy_eV_per_atom": -0.27, "structure_is_by_analogy": true}, {"formula": "SrIn2", "space_group": "P6_3/mmc", "share_of_atoms": 0.3, "formation_energy_eV_per_atom": -0.621, "structure_is_from": "the Materials Project"}, {"formula": "KIn4", "space_group": "I4/mmm", "share_of_atoms": 0.1, "formation_energy_eV_per_atom": -0.25, "structure_is_from": "the Materials Project"}], "energy_above_that_mixture_meV_per_atom": -8}, "notes_on_the_results": {"notes": ["The relaxed crystal is itself among the listed phases, one from the Materials Project, and the Materials Project or the COD lists a sample in its space group.", "No moments survive from a start with parallel spins.", "Its electrons could fill whole bands, but these overlap the next by at least 1.43 eV."]}, "run_times": {"relaxation_and_ground_state": ["r²SCAN single point, 2 runs (20 atoms): 22 s (54 k-points, light settings) and 34 s (24 k-points, spin-polarised) on 4 vCPUs (AMD EPYC).", "r²SCAN single point, 2 runs (20 atoms): 9 s (54 k-points, spin-polarised, light settings) and 19 s (160 k-points) on 16 vCPUs (AMD EPYC).", "r²SCAN relaxation (20 atoms, 96 k-points, 4 steps): 23 s on 16 vCPUs (AMD EPYC).", "r²SCAN single point with band energies (20 atoms, 96 k-points, bands at 112 k-points): 37 s on 16 vCPUs (AMD EPYC).", "Together these used 27 vCPU-minutes."]}}